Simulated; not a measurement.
{"formula": "Ba3WO6", "space_group": "R-3", "property": "spin–orbit splittings at the band edges", "method": {"name": "r²SCAN with spin–orbit coupling", "program": "dft", "known_error": "In our tests on 11 semiconductors with no atom heavier than tellurium, r²SCAN's split-off energies were typically 5% under the measured ones (in Carrier and Wei, arXiv:cond-mat/0403409), while its gaps are usually too narrow, and its spin splittings have had only one test against measurement (Sakano et al., arXiv:1205.3005)."}, "notes": ["The bands, and so the gap, were made self-consistent with spin–orbit coupling, with no atom moved.", "The crystal has an inversion, which with time reversal keeps every level twofold, so no band's spins are split.", "Coordinates of k are in the reciprocal axes of the conventional cell.", "The remaining notes are on the crystal's structure and ground state.", "In a wide-gap oxide of Ti, V, Nb, Ta, Mo or W, the gap in r²SCAN is typically 0 to 15% below the measured edge of absorption, by our tests."], "values": {"r²SCAN_gap_without_the_coupling_eV": 3.44, "r²SCAN_gap_with_the_coupling_eV": 3.4, "valence_top_at": "near k = (0.04, 0.21, 1.08)", "conduction_bottom_at": "zone-boundary point k = (0.5, 0.5, 0)", "valence_spin_splitting_meV": 0, "valence_spin_splitting_coefficient_α_eV_Å": 0, "conduction_spin_splitting_meV": 0, "conduction_spin_splitting_coefficient_α_eV_Å": 0}, "structure": {"cell": {"a": 10.314, "c": 12.033}, "sites": [["Ba", "18f", 0.0392, 0.269, 0.2076], ["W", "3a", 0, 0, 0], ["W", "3b", 0, 0, 0.5], ["O", "18f", 0.0245, 0.1633, 0.9059], ["O", "18f", 0.0229, 0.1674, 0.4105]], "relaxed_in": "r²SCAN", "starting_structure": "a calculated one from the Alexandria database"}, "ground_state": {"method": "r²SCAN", "program": "dft", "energy_above_hull_meV_per_atom": 66, "magnetic_order": "none"}, "notes_on_the_results": {"notes": ["Without the coupling, neither edge is a threefold level that lies clear of the other bands, so no split-off energy is given.", "The remaining notes are on the crystal's structure and ground state.", "The crystal lies 66 meV per atom above another structure of this formula, one built by analogy with a form of Sr₃WO₆, in space group P1."]}, "run_times": {"this_property": ["r²SCAN+SOC single point with band energies (20 atoms, 32 k-points, with a search for the band edges over many further k-points): 20 s on 16 vCPUs (AMD EPYC)."]}}